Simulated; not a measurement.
{"formula": "AuInGa2", "space_group": "R3m", "property": "orbital make-up of the electronic states", "method": {"name": "r²SCAN, with Löwdin's projections of the states", "program": "our DFT code", "known_error": "In our tests on 61 crystals, our DFT code and VASP agreed within 0.05 eV on a centre and 1 point on a share nine times in ten, but another choice of orbitals often changes a share by 10 to 60% of itself, and typically moves a centre by 0.1 eV, or by 0.3 for an early metal's d and 0.7 for a metal's p."}, "notes": ["Our DFT code projects the states on free atoms' orbitals, made orthogonal by Löwdin's method, and our own script averages over energy, so counts and shares are approximate.", "A shell's centre is the mean energy of the middle 80% of its filled states, over all its element's atoms, and its marks are the means around their 10% and 90% points. Its count includes its share of the bonds, so a formally empty shell has one too.", "Energies are from the Fermi level, and states are counted down to −12 eV, or −17 for In 5s, In 5p, Ga 4s and Ga 4p. A shell may have gaps between its marks, so its centre is a mean and needn't be a level. Weight in a distant band can pull a mark far out, and the centre too.", "Densities of states are of both spins, and are converged to about 5%, except beside narrow peaks and in dips. Those at the Fermi level are averaged over about 0.1 eV, so beside a steep edge they take in its tail.", "The rest of the states lies in shells that aren't named, such as most elements' outer s, or in no orbital, as between the atoms. Most metals' empty p shells aren't projected on, so their neighbours' counts and shares take in part of that weight.", "These states are calculated without spin–orbit coupling, which would split Au 5d and In 5p."], "structure": {"cell": {"a": 4.289, "c": 15.953}, "sites": [["Au", "3a", 0, 0, 0], ["In", "3a", 0, 0, 0.178], ["Ga", "3a", 0, 0, 0.3955], ["Ga", "3a", 0, 0, 0.6033]], "relaxed_in": "r²SCAN", "starting_structure": "a calculated one from the Alexandria database"}, "values": {"filled_shells": {"Au 5d": {"electrons_per_atom": 9.5, "centre_eV": -5.35, "lower_mark_eV": -6.6, "upper_mark_eV": -3.8}, "In 5s": {"electrons_per_atom": 1.2, "centre_eV": -4.78, "lower_mark_eV": -8.9, "upper_mark_eV": -0.9}, "In 5p": {"electrons_per_atom": 1.6, "centre_eV": -4.2, "lower_mark_eV": -8.7, "upper_mark_eV": -0.7}, "Ga 4s": {"electrons_per_atom": 1.3, "centre_eV": -5.98, "lower_mark_eV": -9.5, "upper_mark_eV": -1.2}, "Ga 4p": {"electrons_per_atom": 2.0, "centre_eV": -3.73, "lower_mark_eV": -8.1, "upper_mark_eV": -0.6}}, "states_at_the_fermi_level_per_eV_per_atom": 0.32, "mean_states_per_eV_per_atom_in_ranges_from_the_fermi_level": {"−1.5 to 0 eV": 0.37, "−0.3 to 0 eV": 0.34, "0 to 0.3 eV": 0.31, "0 to 1.5 eV": 0.35}, "shares_at_the_fermi_level_percent": {"Ga 4p": 46, "In 5p": 17, "Ga 4s": 15, "In 5s": 9, "Au 5d": 6, "the rest": 7}, "states_at_the_fermi_level_per_eV_per_atom_of_its_element": {"Au 5d": 0.083, "In 5s": 0.12, "In 5p": 0.22, "Ga 4s": 0.094, "Ga 4p": 0.29}}, "ground_state": {"method": "r²SCAN", "program": "our DFT code", "energy_above_hull_meV_per_atom": 134, "magnetic_order": "none"}, "notes_on_the_results": {"notes": ["Within 1.5 eV of the Fermi level the density of states, per eV and atom and averaged over about 0.1 eV, is highest (0.42) at the lower end of that range. Within 1.5 eV of the Fermi level it is lowest (0.31) at +0.20 eV."]}, "run_times": {"this_property": ["Our DFT code, r²SCAN single point with density of states (4 atoms, 10×10×10 k-mesh, 18×18×18 k-mesh for the density of states): 22 s on 16 vCPUs (Intel Xeon)."]}}